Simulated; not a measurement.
{"formula": "Pd2HfGa", "space_group": "Fm-3m", "property": "relaxed structure and ground state", "method": {"name": "vdW-DF3-opt2", "program": "VASP 6.6.1", "in_general": "The crystal is relaxed with density functional theory in VASP, a plane-wave PAW code, using vdW-DF3-opt2, a nonlocal van der Waals functional, with spin. DFT starts from a learned potential's guess (PET-MAD or PET-OMat) where that lies near the starting structure, and from the starting structure too where the guess goes far. A few collinear magnetic orders are tried wherever a moment survives, and the relaxation keeps the starting symmetry unless such an order lowers it. All this is at 0 K, for perfectly ordered crystals, without zero-point energy, spin–orbit coupling or a Hubbard U. VASP gives the energies, forces and stresses, and our own optimiser moves the atoms and the cell, with the stress corrected for the finite cutoff."}, "structure": {"cell": {"a": 6.379}, "sites": [["Pd", "8c", 0.25, 0.25, 0.25], ["Hf", "4a", 0, 0, 0], ["Ga", "4b", 0.5, 0.5, 0.5]], "relaxed_in": "vdW-DF3-opt2", "starting_structure": "a calculated one from the Alexandria database", "before_relaxation": {"space_group": "Fm-3m", "cell": {"a": 6.421}, "sites": [["Pd", "8c", 0.25, 0.25, 0.25], ["Hf", "4a", 0, 0, 0], ["Ga", "4b", 0.5, 0.5, 0.5]]}}, "values": {"volume_Å3_per_atom": 16.22, "density_g_per_cm3": 11.8, "formation_energy_eV_per_atom": -0.729, "band_gap_eV": 0.0, "magnetic_order": "none"}, "notes_on_the_results": {"notes": ["Relaxed Pd₂HfGa: space group Fm-3m, 4 atoms in the primitive cell, 16.22 Å³ per atom, 11.80 g/cm³", "Neighbours: Pd has 4 Hf at 2.76 Å, 4 Ga at 2.76 Å and 6 Pd at 3.19 Å. Hf has 8 Pd at 2.76 Å and 6 Ga at 3.19 Å. Ga has 8 Pd at 2.76 Å and 6 Hf at 3.19 Å.", "Formation energy: −0.729 eV per atom, from fcc Pd (space group Fm-3m, ferromagnetic in vdW-DF3-opt2, unlike the real metal), hcp Hf (space group P6_3/mmc) and α-Ga (space group Cmce).", "Magnetism: no moments. No lower state came from starting with parallel spins.", "Band gap (vdW-DF3-opt2): none, so it is a metal. The density of states at the Fermi level, averaged over about 0.1 eV, is 0.58 per eV per atom."]}, "run_times": {"this_calculation": ["The learned potential PET-MAD, first guess at the structure, which DFT may not use (4 atoms): 13 s on 4 vCPUs (Intel Xeon).", "VASP, vdW-DF3-opt2 single point, 3 runs (4 atoms, light settings): from 17 s (4×4×4 k-mesh, spin-polarised) to 37 s (7×7×7 k-mesh, spin-polarised) on 16 vCPUs, summing to 77 s.", "The learned potential PET-OMat, finite-difference Hessian to precondition DFT's relaxation, 2 runs (4 atoms): 9 s each on 4 vCPUs (Intel Xeon).", "VASP, vdW-DF3-opt2 relaxation, 2 runs (4 atoms, 3 steps): 57 s (7×7×7 k-mesh) and 2.9 min (12×12×12 k-mesh) on 16 vCPUs (Intel Xeon).", "VASP, vdW-DF3-opt2 single point with band energies (4 atoms, 9×9×9 k-mesh, bands at 72 k-points): 41 s on 16 vCPUs (AMD EPYC).", "Together these used 95 vCPU-minutes."]}}